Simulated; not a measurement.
{"formula": "Ca4MnFe3Si10O30", "space_group": "P1", "property": "band gap", "method": {"name": "HSE06, without phonons or spin–orbit coupling", "program": "dft", "known_error": "In our tests on 44 magnetic insulators of 3d metals, HSE06 missed the measured gap, mostly an edge of absorption, by 0.7 eV on average, and was usually too wide."}, "notes": ["Whether the gap is direct is judged in the zone of the magnetic cell, which is twice as large as the crystal's primitive cell and folds its bands.", "The remaining notes are on the crystal's structure and ground state.", "r²SCAN+U can choose the wrong magnetic order, or give one to a crystal that really has none."], "caution": "The crystal's structure or ground state is in some doubt; see the notes after the results.", "values": {"band_gap_eV": 2.23, "gap_type": "direct", "least_direct_gap_eV": 2.23, "sizes_of_the_largest_moments_within_atomic_spheres_μB": {"Fe": 3.99, "Mn": 3.29, "O": 0.13}}, "structure": {"cell": {"a": 6.565, "b": 7.467, "c": 11.622, "alpha": 102.26, "beta": 93.08, "gamma": 93.22}, "sites": [["Ca", "1a", 0, 0, 0], ["Ca", "1a", 0.1407, 0.4849, 0.5564], ["Ca", "1a", 0.5224, 1.0293, 0.5321], ["Ca", "1a", 0.6575, 0.4945, 0.0943], ["Mn", "1a", 0.7577, 0.6651, 0.4043], ["Fe", "1a", -0.0081, 0.3054, 0.2729], ["Fe", "1a", 0.6611, 0.1976, 0.8167], ["Fe", "1a", 0.9026, 0.8491, 0.6896], ["Si", "1a", 0.0341, 0.071, 0.4914], ["Si", "1a", 0.1585, 0.2308, 0.758], ["Si", "1a", 0.1677, 0.5462, 0.0992], ["Si", "1a", 0.2442, 0.7314, 0.3579], ["Si", "1a", 0.4134, 0.7821, 0.7322], ["Si", "1a", 0.4911, 0.9586, 0.9917], ["Si", "1a", 0.5002, 0.2747, 0.3301], ["Si", "1a", 0.6263, 0.444, 0.599], ["Si", "1a", 0.7055, 0.9333, 0.2147], ["Si", "1a", 0.9483, 0.5682, 0.8777], ["O", "1a", -0.0127, 0.4119, 0.1346], ["O", "1a", 0.0462, 0.6653, 0.0113], ["O", "1a", 0.0532, 0.6047, 0.3926], ["O", "1a", 0.1001, 0.4458, 0.7879], ["O", "1a", 0.1718, 0.1856, 0.6112], ["O", "1a", 0.1939, 0.7974, 0.6629], ["O", "1a", 0.2012, 0.9478, 0.4169], ["O", "1a", 0.2515, 0.7026, 0.2181], ["O", "1a", 0.28, 0.3179, 0.2881], ["O", "1a", 0.3153, 0.0572, 0.0582], ["O", "1a", 0.344, 0.4494, 0.0325], ["O", "1a", 0.3746, 0.1883, 0.8059], ["O", "1a", 0.4049, 0.8054, 0.8719], ["O", "1a", 0.4581, 0.5661, 0.6723], ["O", "1a", 0.4647, 0.7133, 0.4268], ["O", "1a", 0.4951, 0.3278, 0.4781], ["O", "1a", 0.5554, 0.0571, 0.3048], ["O", "1a", 0.6004, 0.9124, 0.6985], ["O", "1a", 0.6107, 0.8393, 0.0802], ["O", "1a", 0.6741, 0.0905, 0.9559], ["O", "1a", 0.7003, 0.2855, 0.6605], ["O", "1a", 0.6877, 0.3947, 0.2916], ["O", "1a", 0.7585, 0.4377, 0.9002], ["O", "1a", 0.7602, 0.7566, 0.2679], ["O", "1a", 0.7978, 0.5876, 0.5631], ["O", "1a", 0.8599, 0.9345, 0.5271], ["O", "1a", 0.8898, 0.7404, 0.8224], ["O", "1a", 0.9012, 0.0596, 0.1945], ["O", "1a", 0.9697, 0.1011, 0.7899], ["O", "1a", 0.9603, 0.2324, 0.4322]], "relaxed_in": "r²SCAN+U (U = 1.7 eV on Mn and 2.5 eV on Fe)", "starting_structure": "a calculated one from the Materials Project"}, "ground_state": {"method": "r²SCAN+U", "program": "dft", "energy_above_hull_meV_per_atom": 59, "band_gap_eV": 0.82, "magnetic_order": "antiferromagnetic"}, "notes_on_the_results": {"notes": ["The remaining notes are on the crystal's structure and ground state.", "The crystal's relaxation moved far from the starting structure."]}, "run_times": {"this_property": ["HSE06 single point with band energies (96 atoms, 6 k-points, bands at 1 k-point, spin-polarised): 3.5 min on 32 vCPUs (Intel Xeon)."]}}